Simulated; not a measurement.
{"formula": "Pb9TiO11", "space_group": "P4", "property": "Bader charges", "method": {"name": "r²SCAN+rVV10, with Bader's analysis of the density", "program": "our DFT code", "known_error": "In our tests on over 100 crystals, our DFT code's and VASP's mean charges of an element differed by 0.01 e in the median, and by about 0.3 e at most, in perchlorates, where our DFT code's match a calculation with all the electrons."}, "notes": ["Sites are numbered by element in the order of the structure's list, and are given only where an element's atoms differ by 0.05 e or more.", "A Bader charge is not an oxidation state: in a salt it's usually smaller, and in an alloy it also counts how the atoms share the space.", "Our own script averages the atoms' charges, and gives any maximum of the density on a bond between two like atoms of a non-metal or metalloid to those atoms.", "The values leave out spin–orbit coupling.", "The remaining notes are on the crystal's structure and ground state.", "The gap in r²SCAN+rVV10 is typically 20 to 30% too narrow, by our tests.", "With spin–orbit coupling a gap in r²SCAN+rVV10 is usually too narrow, so it needn't be nearer the real one than the gap without."], "values": {"mean_charges_e": {"Pb": 1.25, "Ti": 2.24, "O": -1.23}, "charges_of_unlike_sites_e": {"O1": -1.12, "O2": -1.23, "O3": -1.23, "O4": -1.25}, "mean_basin_volumes_Å3": {"Pb": 24.1, "Ti": 7.7, "O": 14.2}}, "structure": {"cell": {"a": 8.959, "c": 4.741}, "sites": [["Pb", "1a", 0, 0, 0], ["Pb", "4d", 0.1017, 0.3027, 0.5137], ["Pb", "4d", 0.1969, 0.6032, 0.0178], ["Ti", "1b", 0.5, 0.5, 0.7783], ["O", "1b", 0.5, 0.5, 0.1445], ["O", "2c", 0, 0.5, 0.7655], ["O", "4d", 0.1035, 0.8015, 0.756], ["O", "4d", 0.3024, 0.4041, 0.7497]], "relaxed_in": "r²SCAN+rVV10", "starting_structure": "a calculated one from the Alexandria database"}, "ground_state": {"method": "r²SCAN+rVV10", "program": "our DFT code", "energy_above_hull_meV_per_atom": 64, "magnetic_order": "none"}, "run_times": {"this_property": ["Our DFT code, r²SCAN+rVV10 single point with Bader charges (21 atoms, 108 k-points): 22 s on 16 vCPUs (AMD EPYC)."]}}